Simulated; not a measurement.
{"material": "amorphous Si₄₇Al₂₅Zn₁₆La₁₂ oxide", "nominal_atomic_percent": {"Al": 9.42, "La": 4.52, "O": 62.34, "Si": 17.7, "Zn": 6.03}, "how_its_cells_were_made": "The learned potential PET-MAD-S 1.6 cooled 6 melts of about 100 atoms (starting temperature 3700 to 4300 K) at 81 to 95 K/ps, with its pressure corrected to DFT's, to 45% of their starting temperature, and then to 300 K in a few ps. VASP, in r²SCAN+rVV10 without spin, then relaxed each glass's atoms and volume at 0 K. Springs kept the hot anions from pairing. So fast a quench leaves more disorder than a real glass has, and the composition may really crystallise or unmix.", "cell": "Number 1 of 6. One cell's values scatter about the glass's.", "atoms_in_the_cell": {"Al": 9, "La": 5, "O": 63, "Si": 18, "Zn": 6}, "structure": {"method": "A learned potential's quench, last relaxed in r²SCAN+rVV10 by our DFT code.", "cubic_cell_side_angstrom": 10.958, "positions_angstrom": {"Al": [[7.24, 4.89, 4.35], [8.47, 6.9, 2.53], [3.67, 10.63, 8.11], [2.66, 7.32, 10.96], [2.07, 4.67, 6.03], [5.95, 2.03, 3.54], [7.33, 9.69, 3.65], [1.78, 7.34, 7.78], [3.8, 5.38, 9.72]], "La": [[10.31, 9.07, 1.64], [6.89, 6.52, 7.27], [4.15, 4.71, 2.31], [10.91, 0.0, 9.29], [0.06, 3.73, 8.87]], "O": [[1.8, 5.83, 2.96], [9.61, 7.67, 9.85], [4.35, 6.58, 3.7], [9.81, 10.9, 6.59], [0.35, 2.36, 2.59], [7.63, 2.43, 3.06], [3.52, 0.47, 0.58], [5.74, 3.98, 3.92], [0.44, 1.67, 7.56], [3.44, 3.69, 9.63], [7.97, 10.63, 2.19], [1.01, 1.0, 5.05], [6.79, 6.58, 4.89], [9.3, 10.44, 0.0], [9.3, 3.98, 7.19], [5.47, 5.48, 9.14], [0.56, 2.22, 10.74], [8.96, 7.2, 7.36], [7.88, 10.04, 8.2], [9.01, 3.59, 0.22], [2.43, 0.72, 2.91], [6.95, 8.0, 9.4], [0.46, 4.27, 5.52], [10.59, 0.03, 3.12], [3.5, 1.4, 8.16], [0.56, 4.57, 1.01], [9.77, 2.24, 5.33], [2.14, 6.45, 6.22], [0.31, 6.1, 8.31], [6.08, 4.35, 0.59], [7.5, 5.5, 2.68], [2.42, 10.37, 9.36], [7.53, 1.49, 0.28], [2.76, 6.77, 9.21], [10.2, 6.56, 2.35], [4.16, 10.52, 6.29], [3.66, 5.95, 0.42], [4.99, 7.97, 5.91], [1.09, 7.19, 0.78], [5.21, 9.91, 8.6], [3.02, 8.96, 4.5], [8.08, 7.6, 0.92], [8.58, 8.43, 3.37], [0.36, 8.54, 8.09], [5.86, 8.66, 3.46], [1.06, 10.26, 0.51], [3.33, 8.84, 0.41], [6.58, 4.33, 6.1], [6.7, 10.12, 10.75], [2.51, 2.9, 1.41], [8.93, 4.67, 4.66], [7.56, 9.99, 5.46], [2.13, 3.75, 7.53], [9.25, 1.84, 9.15], [5.17, 2.1, 5.17], [3.54, 4.28, 5.11], [7.36, 1.2, 6.79], [2.84, 8.78, 7.32], [4.69, 2.14, 2.31], [5.93, 0.17, 3.73], [7.85, 5.72, 9.89], [4.69, 3.54, 7.26], [7.12, 3.32, 9.32]], "Si": [[9.88, 3.9, 5.65], [8.3, 2.5, 10.24], [6.63, 9.61, 9.21], [8.11, 7.27, 10.33], [0.89, 1.01, 3.43], [8.19, 10.75, 6.74], [10.22, 7.36, 8.34], [2.6, 10.2, 0.0], [0.66, 6.0, 1.83], [5.5, 7.41, 4.41], [0.88, 2.98, 1.14], [10.78, 1.23, 6.16], [3.33, 1.53, 1.76], [6.56, 4.7, 10.08], [5.01, 3.67, 5.62], [3.46, 2.99, 8.16], [7.86, 10.9, 0.59], [3.69, 9.0, 6.0]], "Zn": [[7.57, 3.02, 7.31], [4.35, 10.05, 3.52], [9.09, 1.3, 3.13], [7.77, 3.87, 1.69], [2.5, 6.95, 4.35], [5.78, 0.44, 5.85]]}}, "density": {"method": "The volume that VASP's r²SCAN+rVV10 gave after the learned potential's quench.", "known_error": "It was 4% from the measured density (root mean square) in 45 oxide glasses and dense films.", "g_per_cm3": 3.59}, "thermal_conductivity": {"method": "Calculated by the harmonic theory of Allen and Feldman, in r²SCAN+rVV10 without spin, by our plane-wave PAW DFT code. That relaxed the cell's atoms again at its volume, to 0.003 eV/Å, and found its force constants by perturbation theory, at 500 eV and Γ. They were interpolated to 4×4×4 wavevectors, with the long-ranged forces of the Born charges. A mode's diffusivity sums its couplings to the others by the heat flux, and we gave that sum's delta function a Gaussian's standard deviation of 1.4 meV, which is four spacings of the lower half of the modes. The modes have Bose–Einstein statistics, and the structure is frozen at every temperature. Anharmonicity, the long free paths of sound waves, any electrons' heat and a film's interfaces are left out.", "known_error": "It usually reads low, and it failed its check on films. For about 55 bulk oxide glasses at room temperature, it gave a median 0.8 of the measured value, and 0.65 to 1.1 for eight in ten. About a quarter of those were measured as diffusivities, which we multiplied by our own heat capacities. For 19 oxide and nitride films the median was 0.8 too, but that range was 0.5 to 1.6, and it predicted the changes between one laboratory's films no better than assuming none. In–Zn and In–Ga–Zn oxides read 0.45 to 0.75, and no oxide of Hf or Zr could be checked. Other temperatures are nearly unchecked, and the cold values can be much lower still, as Si₃N₄'s was at 100 K.", "at_300_k_w_per_m_k": 0.797, "along_x_y_and_z_at_300_k_w_per_m_k": [0.765, 0.9, 0.724], "by_temperature_w_per_m_k": {"100 K": 0.393, "150 K": 0.55, "200 K": 0.66, "250 K": 0.739, "300 K": 0.797, "400 K": 0.873, "500 K": 0.918, "600 K": 0.947}}, "dielectric_response": {"method": "Perturbation theory in r²SCAN+rVV10 by our DFT code, on a shifted 2×2×2 mesh, with the ions' part from the harmonic modes at Γ. One soft mode can dominate that part in a cell.", "known_error": "These weren't themselves checked against measurements. In 356 oxide cells both constants were a median 2% above those of a method in VASP, whose static constant erred by about 25% against measured oxides. That one was 1.6 to 1.8 times too high for five of nine films with much La or Zr, and only 0.4 to 0.6 of the four highest measured constants, those of Nb₂O₅, SrTa₂O₆, LaLuO₃ and a bismuth borate.", "electronic_dielectric_constant": 2.81, "static_dielectric_constant": 8.95, "mean_born_charges_e": {"Al": 2.82, "La": 3.95, "O": -1.81, "Si": 3.15, "Zn": 2.05}}, "run_times": ["r²SCAN+rVV10 relaxation, perturbation theory with a field and Allen–Feldman sums in our DFT code (101 atoms): 455 s on 16 vCPUs (AMD EPYC)."]}